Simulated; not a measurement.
{"material": "amorphous SiO₂/largely crystalline HfO₂ with an oxide layer of 75% Sc and 25% Be", "family": "dipole layers between amorphous silica and largely crystalline hafnia", "design": {"dopant": "Be", "codopant": "Sc", "share": 75}, "added_cations_1e14_per_cm2": {"Be": 1.81, "Sc": 5.44}, "method": "Learned potentials made this structure. NEP89 quenched the two films, and PET-MAD relaxed them, and then, with every mass set to 25 u, melted the middle of the stack at 5000 K, held it at 3200 K for 4.5 ps, cooled it to 1400 K in 9 ps and then to 100 K, and relaxed it. r²SCAN at 500 eV (PAW, Γ point, dipole correction) then relaxed it for up to 12 steps, towards 0.12 eV/Å. Atoms tagged 0 stayed where the potentials put them, and those tagged 2 moved as one body. The undoped stacks' and crystalline oxides' values were calculated beforehand in the DFT code, with the same PAW files. A threshold shift is the vacuum step of a blank, which is the same stack with a layer of HfO₂, less this stack's.", "check_against_measurements": "This method missed its check: for six elements, differences between mean shifts were 0.32 V off, where 0.25 was allowed and predicting no change gives 0.44. That supports a large change's direction, and not its size. The other quantities are unchecked. No measured shift was compared for Be. Measured with Sc alone, in other stacks: −0.05 V for a whole film of its oxide, with fixed charge taken out (Adachi et al., ECS Transactions 11(4), 157, 2007).", "limits": "There is no silicon channel, gate metal or fixed charge, and the layer was put at the interface by hand. The potentials have no explicit long-range electrostatics. PET-MAD's energies favour large dipoles more than r²SCAN's do, so it probably exaggerates differences between layers. The slab's free faces can set its gap. The melt's height is fixed by an assumed volume for each oxide, which the added thickness mostly repeats.", "note": "This is one small glass. Its step scatters from glass to glass by 0.6 to 1.2 V, depending on the layer, so only the mean of many is a prediction. A state's shares are as the DFT code divides it among the atoms, and another division would give other shares.", "zero_of_the_shifts": "The blank only adds HfO₂ to HfO₂, which should shift nothing, yet its vacuum step lies 0.26 ± 0.05 V from that of the stack with no layer, for an unknown cause. So the zero of these shifts is unsure by about that much, and those from the blank were mostly more negative than the measured ones. This layer's mean shift is negative from the blank and positive from the stack with no layer, so the calculation doesn't show which way it moves a threshold.", "threshold_shift_of_all_cells_V": {"mean": -0.103, "standard_error": 0.061, "cells": 128, "mean_from_the_stack_with_no_layer": 0.162}, "r2SCAN": {"vacuum_step_hafnia_less_silica_eV": -1.166, "slab_gap_eV": 3.739, "highest_filled_state_shares": {"O": 0.95, "Si": 0.0, "Hf": 0.05, "Sc": 0.0, "Be": 0.0}, "lowest_empty_state_shares": {"O": 0.4, "Si": 0.0, "Hf": 0.31, "Sc": 0.29, "Be": 0.0}, "threshold_shift_V": -0.185, "largest_force_left_eV_per_angstrom": 0.098, "dopants": {"Be": {"effective_coordination_number": 3.97, "oxygen_bond_angstrom": 1.628, "share_of_its_oxygens_on_Si": 0.38, "share_of_its_oxygens_on_Hf": 0.62}, "Sc": {"effective_coordination_number": 4.87, "oxygen_bond_angstrom": 2.093, "share_of_its_oxygens_on_Si": 0.21, "share_of_its_oxygens_on_Hf": 0.83}}, "Si_O_Si_bridges": 44, "oxygens_on_one_Si": 9, "O_O_bonds": 0}, "structure_from_the_learned_potentials": {"cell_angstrom": [10.5, 10.5, 28.0], "elements": "O O O O Si O O Si O Si O Si O O O O O Si Si O O Si Si Si O Si O O O Si O O O Si Si O O O Si O Si O O Si O Si O O Si O O O O O Si O O O O O O Si O Si Si O O O Si O O Si O O Hf O O O O O Hf O Hf Hf O O O Hf Hf O Hf Hf O O Hf Hf O O O O O O O O O Hf O O Hf Hf O O O O O O O Hf O O O Hf Hf Hf O Hf Hf O O O Hf O O O Hf O O O Hf O Hf O Hf O O Sc O O Be O O Sc O Be Sc O O O Sc O Sc O Sc", "tags": "1110101011001110101010100111111101010000011100000000000110011100111100011122121222121121222221111111221212212122121121211121112222122112211121221111111111111111111", "positions_angstrom": [[2.354, 5.223, 11.208], [7.543, 8.265, 9.467], [9.804, 0.969, 11.46], [5.884, 2.443, 5.407], [9.805, 2.236, 10.465], [0.564, 1.267, 5.322], [6.92, 2.63, 11.743], [8.22, 1.629, 8.207], [8.781, 6.003, 9.371], [3.928, 5.126, 10.491], [4.979, 0.571, 7.173], [3.121, 4.092, 7.59], [6.713, 7.352, 11.841], [0.374, 9.498, 9.784], [1.962, 7.468, 12.174], [8.508, 2.124, 5.168], [3.646, 2.14, 15.381], [9.2, 8.319, 5.784], [1.356, 8.461, 8.936], [8.0, 7.351, 5.178], [5.732, 1.274, 9.566], [5.835, 0.018, 8.426], [7.36, 8.609, 11.039], [1.862, 1.843, 8.685], [3.276, 1.653, 5.538], [4.197, 7.946, 8.907], [8.405, 2.074, 9.695], [3.318, 4.954, 8.938], [9.84, 3.793, 10.841], [1.273, 6.469, 11.103], [7.791, 5.069, 11.708], [1.097, 6.993, 9.583], [7.012, 6.582, 7.456], [9.125, 5.267, 10.803], [3.934, 6.487, 6.077], [2.894, 8.803, 9.317], [9.583, 1.3, 7.404], [5.411, 6.386, 5.383], [4.66, 1.943, 6.357], [0.157, 7.94, 5.135], [6.974, 6.236, 5.854], [8.843, 8.98, 11.485], [2.959, 1.477, 9.839], [7.407, 3.838, 12.719], [1.915, 0.639, 7.593], [9.534, 1.0, 5.801], [1.792, 3.168, 7.722], [2.84, 7.321, 5.218], [8.152, 7.243, 8.416], [7.395, 0.229, 8.019], [2.162, 9.77, 5.332], [4.149, 7.168, 7.519], [7.429, 4.682, 5.536], [3.195, 5.057, 6.302], [1.643, 8.293, 5.715], [4.635, 1.594, 11.888], [4.538, 6.855, 10.095], [9.048, 9.944, 5.533], [7.467, 2.858, 7.449], [10.265, 6.124, 11.592], [4.866, 3.734, 10.419], [5.618, 2.345, 10.787], [4.41, 3.12, 7.446], [1.981, 0.748, 5.947], [3.085, 1.226, 11.446], [0.519, 1.953, 9.499], [5.331, 9.082, 8.826], [2.026, 2.065, 12.276], [7.337, 3.072, 5.841], [9.196, 7.953, 7.387], [1.437, 8.235, 7.312], [10.146, 9.885, 11.245], [3.869, 9.836, 14.762], [0.561, 8.801, 19.195], [2.215, 0.422, 22.437], [0.463, 6.821, 22.861], [2.938, 4.341, 14.156], [2.219, 9.669, 20.852], [7.385, 8.468, 19.17], [5.716, 9.676, 20.849], [9.214, 0.424, 22.435], [5.716, 7.149, 21.05], [9.229, 9.403, 18.594], [5.715, 0.426, 22.433], [7.218, 2.916, 19.163], [2.209, 7.664, 14.746], [5.715, 1.899, 21.043], [5.281, 9.972, 12.994], [7.466, 8.263, 21.333], [7.466, 4.381, 22.806], [5.715, 5.676, 22.438], [0.467, 3.009, 21.335], [3.967, 4.38, 22.809], [8.563, 3.844, 16.962], [7.309, 7.094, 17.236], [0.277, 0.812, 16.2], [7.557, 6.38, 15.416], [9.976, 1.044, 18.257], [2.033, 0.802, 17.445], [5.164, 3.525, 16.904], [0.465, 4.379, 22.806], [9.216, 7.144, 21.04], [5.194, 0.588, 16.801], [7.468, 6.823, 22.86], [4.645, 6.224, 15.071], [7.466, 3.013, 21.332], [2.215, 7.142, 21.047], [9.213, 7.524, 17.665], [3.964, 8.261, 21.337], [8.366, 2.016, 17.744], [7.466, 9.631, 22.808], [0.464, 9.628, 22.803], [4.546, 7.967, 12.945], [2.216, 1.892, 21.045], [2.382, 8.295, 17.2], [4.048, 0.475, 19.013], [3.963, 6.822, 22.865], [5.728, 4.156, 18.773], [9.217, 1.895, 21.045], [10.187, 9.46, 16.572], [3.987, 3.178, 19.138], [3.795, 1.862, 17.582], [3.965, 3.012, 21.335], [4.721, 4.135, 15.027], [0.078, 5.908, 15.636], [2.41, 9.614, 18.745], [2.215, 5.672, 22.438], [5.715, 4.427, 20.851], [3.965, 1.572, 22.861], [3.967, 9.63, 22.81], [2.116, 9.264, 13.477], [7.464, 1.573, 22.858], [9.213, 9.672, 20.85], [4.07, 8.482, 19.18], [5.672, 9.71, 18.669], [9.216, 4.421, 20.849], [0.465, 1.57, 22.864], [0.454, 2.842, 15.475], [9.54, 4.297, 15.358], [4.594, 5.619, 12.028], [9.215, 5.675, 22.432], [5.831, 0.91, 14.35], [0.466, 8.258, 21.332], [2.218, 4.421, 20.854], [7.47, 0.154, 17.983], [3.857, 8.089, 15.874], [8.692, 3.642, 13.672], [6.375, 9.843, 11.359], [4.522, 0.761, 15.262], [1.404, 0.415, 14.618], [6.153, 5.934, 18.232], [6.406, 7.014, 13.925], [5.915, 8.563, 16.876], [5.122, 7.064, 11.635], [0.523, 7.583, 16.5], [3.238, 10.182, 12.026], [0.486, 9.539, 12.533], [8.635, 1.174, 15.876], [3.134, 6.23, 13.326], [6.693, 8.985, 14.235], [6.961, 10.432, 15.678], [6.199, 4.245, 13.753], [1.997, 2.477, 14.179]]}, "structure_after_r2SCAN": {"cell_angstrom": [10.5, 10.5, 28.0], "elements": "O O O O Si O O Si O Si O Si O O O O O Si Si O O Si Si Si O Si O O O Si O O O Si Si O O O Si O Si O O Si O Si O O Si O O O O O Si O O O O O O Si O Si Si O O O Si O O Si O O Hf O O O O O Hf O Hf Hf O O O Hf Hf O Hf Hf O O Hf Hf O O O O O O O O O Hf O O Hf Hf O O O O O O O Hf O O O Hf Hf Hf O Hf Hf O O O Hf O O O Hf O O O Hf O Hf O Hf O O Sc O O Be O O Sc O Be Sc O O O Sc O Sc O Sc", "tags": "1110101011001110101010100111111101010000011100000000000110011100111100011122121222121121222221111111221212212122121121211121112222122112211121221111111111111111111", "positions_angstrom": [[2.4, 5.175, 11.191], [7.583, 8.311, 9.436], [9.772, 0.919, 11.447], [5.884, 2.443, 5.407], [9.808, 2.203, 10.47], [0.564, 1.267, 5.322], [6.969, 2.616, 11.699], [8.22, 1.629, 8.207], [8.765, 6.011, 9.396], [3.978, 5.109, 10.465], [4.979, 0.571, 7.173], [3.121, 4.092, 7.59], [6.718, 7.34, 11.758], [0.365, 9.465, 9.748], [2.019, 7.423, 12.102], [8.508, 2.124, 5.168], [3.726, 2.021, 15.288], [9.2, 8.319, 5.784], [1.362, 8.436, 8.926], [8.0, 7.351, 5.178], [5.742, 1.258, 9.567], [5.835, 0.018, 8.426], [7.421, 8.597, 11.015], [1.862, 1.843, 8.685], [3.276, 1.653, 5.538], [4.201, 7.945, 8.904], [8.416, 2.066, 9.688], [3.333, 4.948, 8.931], [9.835, 3.772, 10.812], [1.316, 6.417, 11.057], [7.856, 5.073, 11.785], [1.128, 6.948, 9.544], [7.012, 6.582, 7.456], [9.146, 5.258, 10.809], [3.934, 6.487, 6.077], [2.894, 8.79, 9.319], [9.583, 1.3, 7.404], [5.411, 6.386, 5.383], [4.66, 1.943, 6.357], [0.157, 7.94, 5.135], [6.974, 6.236, 5.854], [8.912, 8.883, 11.506], [3.004, 1.488, 9.795], [7.484, 3.771, 12.713], [1.915, 0.639, 7.593], [9.534, 1.0, 5.801], [1.792, 3.168, 7.722], [2.84, 7.321, 5.218], [8.152, 7.243, 8.416], [7.395, 0.229, 8.019], [2.162, 9.77, 5.332], [4.149, 7.168, 7.519], [7.429, 4.682, 5.536], [3.195, 5.057, 6.302], [1.643, 8.293, 5.715], [4.659, 1.627, 11.877], [4.544, 6.844, 10.078], [9.048, 9.944, 5.533], [7.467, 2.858, 7.449], [10.321, 6.081, 11.578], [4.934, 3.74, 10.366], [5.652, 2.346, 10.768], [4.41, 3.12, 7.446], [1.981, 0.748, 5.947], [3.139, 1.194, 11.391], [0.538, 1.918, 9.525], [5.332, 9.082, 8.836], [2.034, 1.976, 12.214], [7.337, 3.072, 5.841], [9.196, 7.953, 7.387], [1.437, 8.235, 7.312], [10.172, 9.846, 11.224], [3.954, 9.77, 14.675], [0.636, 8.589, 19.064], [2.28, 0.205, 22.318], [0.528, 6.603, 22.742], [2.984, 4.241, 14.09], [2.283, 9.452, 20.733], [7.456, 8.291, 19.047], [5.781, 9.459, 20.73], [9.279, 0.206, 22.316], [5.78, 6.932, 20.931], [9.313, 9.222, 18.479], [5.78, 0.209, 22.314], [7.266, 2.716, 19.055], [2.28, 7.58, 14.656], [5.78, 1.682, 20.924], [5.358, 9.907, 12.944], [7.531, 8.046, 21.214], [7.531, 4.163, 22.687], [5.78, 5.458, 22.319], [0.532, 2.791, 21.216], [4.031, 4.162, 22.69], [8.692, 3.684, 16.937], [7.382, 6.95, 17.132], [0.369, 0.664, 16.115], [7.628, 6.242, 15.308], [10.063, 0.846, 18.194], [2.094, 0.646, 17.368], [5.2, 3.421, 16.806], [0.53, 4.161, 22.687], [9.281, 6.927, 20.921], [5.279, 0.461, 16.696], [7.533, 6.606, 22.741], [4.704, 6.123, 14.98], [7.531, 2.795, 21.213], [2.28, 6.924, 20.928], [9.29, 7.373, 17.524], [4.029, 8.044, 21.218], [8.467, 1.837, 17.682], [7.531, 9.413, 22.689], [0.529, 9.411, 22.684], [4.551, 7.93, 12.89], [2.28, 1.674, 20.926], [2.484, 8.158, 17.086], [4.122, 0.293, 18.898], [4.028, 6.604, 22.746], [5.806, 3.982, 18.672], [9.281, 1.677, 20.926], [10.283, 9.306, 16.448], [4.064, 2.988, 19.038], [3.854, 1.702, 17.486], [4.03, 2.795, 21.215], [4.764, 4.03, 14.951], [0.201, 5.743, 15.546], [2.48, 9.442, 18.642], [2.28, 5.455, 22.319], [5.78, 4.21, 20.732], [4.03, 1.354, 22.742], [4.032, 9.412, 22.691], [2.227, 9.187, 13.379], [7.529, 1.356, 22.739], [9.278, 9.455, 20.731], [4.14, 8.296, 19.069], [5.737, 9.528, 18.57], [9.281, 4.204, 20.73], [0.53, 1.352, 22.745], [0.547, 2.708, 15.446], [9.628, 4.151, 15.32], [4.653, 5.592, 12.004], [9.28, 5.457, 22.313], [5.936, 0.826, 14.278], [0.531, 8.04, 21.213], [2.282, 4.203, 20.734], [7.542, -0.02, 17.862], [3.97, 7.994, 15.76], [8.771, 3.5, 13.635], [6.485, 9.862, 11.334], [4.625, 0.67, 15.185], [1.506, 0.314, 14.542], [6.318, 5.746, 18.164], [6.47, 6.864, 13.825], [5.946, 8.388, 16.779], [5.13, 7.054, 11.601], [0.63, 7.442, 16.39], [3.342, 10.145, 11.935], [0.595, 9.533, 12.458], [8.728, 1.048, 15.805], [3.15, 6.137, 13.284], [6.732, 8.854, 14.168], [7.054, 10.312, 15.593], [6.269, 4.177, 13.724], [2.06, 2.368, 14.123]]}, "run_times": ["melt and quench of 2 cells with the learned potential PET-MAD, 64 runs (163 atoms): 2,626 to 5,977 s each on 4 vCPUs (AMD EPYC, Intel Xeon).", "r²SCAN relaxation, 128 runs (163 atoms): 97 to 1,027 s each on 16 vCPUs (AMD EPYC, Intel Xeon).", "HSE06 single point, 4 runs (163 atoms): 608 to 987 s each on 16 vCPUs (AMD EPYC, Intel Xeon)."]}